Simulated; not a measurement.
{"formula": "MgIn2CrF6", "space_group": "I4/mmm", "property": "band gap", "method": {"name": "HSE06, without phonons or spin–orbit coupling", "program": "dft", "known_error": "In our tests on 44 magnetic insulators of 3d metals, HSE06 missed the measured gap, mostly an edge of absorption, by 0.7 eV on average, and was usually too wide."}, "notes": ["HSE06 with spin–orbit coupling isn't set up here for magnets.", "Spin–orbit coupling, which is left out, may change this gap.", "Coordinates of k are in the reciprocal axes of the conventional cell.", "The remaining notes are on the crystal's structure and ground state.", "r²SCAN+U can choose the wrong magnetic order, or give one to a crystal that really has none."], "caution": "The crystal's structure or ground state is in some doubt; see the notes after the results.", "structure": {"cell": {"a": 5.961, "c": 8.019}, "sites": [["Mg", "2a", 0, 0, 0], ["In", "4d", 0, 0.5, 0.25], ["Cr", "2b", 0, 0, 0.5], ["F", "4e", 0, 0, 0.2528], ["F", "8h", 0.2378, 0.2378, 0]], "relaxed_in": "r²SCAN+U (U = 1 eV on Cr)", "starting_structure": "a calculated one from the Alexandria database"}, "values": {"band_gap_eV": 2.4, "gap_type": "direct", "valence_top_at": "zone-boundary point k = (0, 0, 1)", "conduction_bottom_at": "zone-boundary point k = (0, 0, 1)", "least_direct_gap_eV": 2.4, "band_gap_with_spin_orbit_eV": null, "sizes_of_the_largest_moments_within_atomic_spheres_μB": {"Cr": 3.15}}, "ground_state": {"method": "r²SCAN+U", "program": "dft", "energy_above_hull_meV_per_atom": 124, "band_gap_eV": 1.03, "magnetic_order": "ferromagnetic", "kind_of_order_is_decided_in_this_method": false}, "notes_on_the_results": {"notes": ["Both edges belong to the majority spin.", "The remaining notes are on the crystal's structure and ground state.", "The magnetic order is undecided, since the lowest states are too close to rank with confidence.", "The gap depends on the order: in r²SCAN+U and on the same k-points, another state, with opposed spins and no net moment, has a gap that is 0.26 eV wider."]}, "run_times": {"this_property": ["HSE06 single point with band energies (10 atoms, 75 k-points, bands at 4 k-points, spin-polarised): 35 s on 16 vCPUs (AMD EPYC)."]}}